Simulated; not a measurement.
{"formula": "Mg2SeS", "space_group": "I-42d", "property": "piezoelectric response", "method": {"name": "r²SCAN, from the Berry phases and stresses of strained cells, the Born charges and the vibrations at Γ, at 0 K", "program": "dft", "known_error": "In our tests of r²SCAN on three crystals like wurtzite, d₃₃ was 2 to 20% from the measured one, and a soft crystal's coefficients, or those whose electrons' and atoms' parts largely cancel, can be much further off."}, "notes": ["The coefficients are the independent ones of one domain, in Voigt's notation, with x along a and y in the plane of a and b. e is for a held strain, and d for a free crystal. Both change sign in the inverted crystal.", "The remaining notes are on the crystal's structure and ground state.", "The gap in r²SCAN is typically 20 to 30% too narrow, by our tests."], "structure": {"cell": {"a": 5.806, "c": 11.587}, "sites": [["Mg", "8d", 0.266, 0.25, 0.125], ["Se", "4a", 0, 0, 0], ["S", "4b", 0, 0, 0.5]], "relaxed_in": "r²SCAN", "starting_structure": "a calculated one from the Alexandria database"}, "values": {"largest_longitudinal_e_C_per_m2": 0.3, "largest_longitudinal_d_pC_per_N": 5.2, "largest_shear_d_pC_per_N": 9.1, "size_of_hydrostatic_d_pC_per_N": 0.0, "largest_longitudinal_g_mV_m_per_N": 87.2, "largest_thickness_coupling_k2_percent": 1.7, "largest_shear_thickness_coupling_k2_percent": 4.0, "largest_clamped_film_e31f_C_per_m2": 0.27, "largest_harvesting_figure_GPa": 1.2, "e_C_per_m2": {"e14": -0.26, "e36": -0.26}, "d_pC_per_N": {"d14": -9.1, "d36": -9.0}, "elastic_constants_GPa": {"C11": 69.0, "C12": 47.6, "C13": 47.7, "C33": 68.7, "C44": 29.0, "C66": 28.7}}, "ground_state": {"method": "r²SCAN", "program": "dft", "energy_above_hull_meV_per_atom": 22, "magnetic_order": "none"}, "notes_on_the_results": {"notes": ["The longitudinal e is largest in size along (x, y, z) = (0.58, 0.58, 0.58), at −0.30 C/m². Of that, +0.48 comes from the electrons with the atoms held, and −0.78 from the atoms' shifts.", "A plate's most nearly longitudinal thickness vibration has a coupling k² of up to 1.7%, with the plate's normal along (x, y, z) = (0.58, 0.58, 0.58). Along it, the static permittivity with the cell held is 6.5, and the stiffness against stretching is 93 GPa. A shear thickness vibration's k² is up to 4.0%, with the normal along the lattice's [110]. Its motion is along (x, y, z) = (0.00, 0.00, 1.00), with an e of 0.26 C/m² in size and a stiffness at zero field of 29.0 GPa. The static permittivity along that normal is 6.5.", "In a film that its substrate holds in the plane, the transverse coefficient e₃₁,f, which is the charge on its faces for a stretch in the plane, is up to 0.27 C/m² in size, with the film's normal along (x, y, z) = (0.58, 0.58, 0.58). With that normal, e₃₁,f is +0.27 C/m² for any stretch in the plane. Of the +0.27, −0.42 comes from the electrons with the atoms held, and +0.69 from the atoms' shifts. The harvesting figure e₃₁,f²/ε is up to 1.2 GPa, with the normal along (x, y, z) = (0.58, 0.58, 0.58), where the film's relative permittivity is 6.6.", "In size, the largest longitudinal d is 5.2 pC/N, along (x, y, z) = (0.58, 0.58, 0.58). The largest voltage coefficient g of a plate with electrodes on its faces, which is d over the free crystal's permittivity, both along its normal, is 87.2 mV m/N, along (x, y, z) = (0.58, 0.58, 0.58). The largest shear coefficient of any cut is 9.1 pC/N in size, with the field along a, and the shear in the plane normal to the field. The crystal isn't polar, so an equal pressure on all sides gives no polarisation."]}, "run_times": {"this_property": ["r²SCAN DFPT Γ-point phonons, permittivity and Born charges with their ground state (8 atoms, 75 k-points, further k-points of its own for the field's response): 25 s on 16 vCPUs (AMD EPYC).", "r²SCAN single point with Berry-phase polarisation, 5 runs (8 atoms, 5×5×5 k-mesh): 17 to 36 s each on 4 vCPUs (AMD EPYC), summing to 2.1 min.", "Together these used 15 vCPU-minutes."]}}